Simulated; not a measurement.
{"formula": "Ti3NbRh4", "space_group": "Pmma", "property": "plasma frequency and Fermi velocity", "method": {"name": "r²SCAN", "program": "The DFT code and BoltzTraP2 26.3.1", "known_error": "In our tests on 28 metals, its plasma frequencies missed the measured ones by 13% in the median and were mostly too high, most of all in the magnets Fe and FeSn, at 1.7 and 2.6 times the measured."}, "notes": ["BoltzTraP2 interpolated the bands from 14469 irreducible k-points. The sums over the Fermi surface are at 300 K, without spin–orbit coupling. The plasma frequency is Drude's, unscreened. All electrons are taken to have one mean free path λ, which isn't calculated. Correlations that make electrons heavier are left out."], "values": {"plasma_frequency_eV": 3.74, "rms_fermi_velocity_1e5_m_per_s": 3.06, "resistivity_times_mean_free_path_1e-16_ohm_m2": 11.7, "lowest_plasma_frequency_eV": 3.51, "highest_plasma_frequency_eV": 4.15, "resistivity_times_mean_free_path_along_best_axis_1e-16_ohm_m2": 9.82, "resistivity_times_mean_free_path_along_worst_axis_1e-16_ohm_m2": 13.5}, "structure": {"cell": {"a": 8.884, "b": 5.788, "c": 4.686}, "sites": [["Ti", "2a", 0, 0, 0], ["Ti", "2e", 0.25, 0, 0.4275], ["Ti", "2f", 0.25, 0.5, 0.4341], ["Nb", "2b", 0, 0.5, 0], ["Rh", "4h", 0, 0.248, 0.5], ["Rh", "4k", 0.25, 0.2464, 0.9045]], "relaxed_in": "r²SCAN", "starting_structure": "a calculated one from the Alexandria database"}, "ground_state": {"method": "r²SCAN", "program": "dft", "energy_above_hull_meV_per_atom": 78, "magnetic_order": "none"}, "notes_on_the_results": {"notes": ["The plasma frequency is 4.15 eV along b, 3.53 along a and 3.51 along c, with a root mean square of 3.74. On their own k-mesh, these sums have 0.86 states per eV and atom at the Fermi level.", "The resistivity times λ is 9.82 × 10⁻¹⁶ Ω m² along b, 12.5 along a and 13.5 along c, with a harmonic mean of 11.7."]}, "run_times": {"this_property": ["r²SCAN single point with band energies, 46 runs (16 atoms, 180 k-points): from 10 s (bands at 69 k-points) to 89 s (bands at 704 k-points) on 16 vCPUs, summing to 33 min.", "BoltzTraP2, band interpolation and Boltzmann transport, 5 runs (16 atoms): from 4 s (13 bands, 69 irreducible k-points) to 56 s (14 bands, 2,592 irreducible k-points) on 4 vCPUs (AMD EPYC), summing to 83 s.", "BoltzTraP2, band interpolation and Boltzmann transport, 2 runs (16 atoms, 14 bands): 2.5 min (7,040 irreducible k-points) and 15 min (14,469 irreducible k-points) on 32 vCPUs.", "Together these used 19 vCPU-hours."]}}